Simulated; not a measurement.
{"material": "In₀.₆₈₇₅Al₀.₃₁₂₅P/Ge on Ge(110)", "family": "junctions between semiconductors of different families", "design": {"substrate": "Ge", "face": "110", "first": "In0.6875Al0.3125P", "second": "Ge"}, "junction": "In₀.₆₈₇₅Al₀.₃₁₂₅P/Ge on Ge(110)", "substrate": "Ge", "face": "110", "method": "VASP. Each layer is strained to the substrate's lattice and relaxed in r²SCAN+rVV10. Its band edges are HSE06's, plus the shift that spin–orbit coupling gives the valence edge in r²SCAN. A superlattice of the two, relaxed in r²SCAN, lines them up. An alloy's conduction edge is the centre of its lowest unfolded valley. Its valence edge comes from the centre of its cell's three top levels, split again by the standard three-band formula, with its parents' calculated splitting under this strain and the cell's own strength of spin–orbit coupling.", "check_against_measurements": {"summary": "Against 14 measured junctions between families, the barrier for holes missed by 0.38 eV on average and by up to 0.75. Ten have germanium or its tin alloy as one side, six of them from one laboratory, and all ten steps came out too large in size. Only two join a III–V to a II–VI, and both came out about 0.2 eV too small. The other two, with silicon and copper chloride, came out 0.6 eV too small, and silicon-rich layers were left out of these rules after that was seen. Ten were measured on (001), where the offset depends on the interface's make-up, and all were calculated on (110). Barriers for electrons missed by 0.34 on average, their changes were no better than predicting none, and the gaps weren't scored.", "properties": {"barrier for holes": {"bar": "missed, with values 0.38 eV off on average against a bar of 0.34, though its error in a change is 0.17 where predicting no change has 0.49", "least_change_taken_as_resolved": "0.65 eV"}}, "failed": {"barrier for electrons": "an error in a change of 0.34 eV, against a bar of 0.17 and 0.33 for predicting no change"}}, "limits": "The atoms are at rest and the interfaces abrupt. Each layer is taken as coherent and uniform, whether or not it could be grown so. This method's gaps are mostly too small, by up to about 0.3 eV in cubic III–V compounds, 0.5 in cubic II–VI ones and 0.9 in ZnO, so it can close a narrow gap that is really open. Real interfaces between families mix and dope each other, which is left out. Against the centre of the top levels in cells of 256 atoms, in r²SCAN without spin–orbit coupling, an alloy's valence edge was mostly within 0.04 eV, but up to 0.12 too low in alloys of very unlike anions, whose highest, partly localised level lay up to 0.18 above it. The small cell also mixes the valleys, so the conduction edge can lie 0.3 eV above the cell's lowest level, and is then uncertain by about 0.1.", "definition": "A barrier is the step in energy that a carrier meets in passing from the first layer into the second, as the mean of the superlattice's two interfaces. For electrons it is the second layer's conduction edge less the first's, and for holes the first layer's valence edge less the second's.", "barriers_eV": {"HSE06": {"electrons": -0.226, "holes": -0.977}, "HSE06 with spin–orbit coupling": {"electrons": -0.226, "holes": -1.06}}, "alignment_as_calculated": "of type I, with both carriers in the second layer, though its smaller barrier is near enough to zero for the method's error to change the type", "first_layer": {"material": "In0.6875Al0.3125P", "cell": "one special quasirandom structure of 32 atoms", "unstrained_a_by_Vegards_law_A": 5.753, "mean_strain_in_plane_percent": -1.79, "strain_along_growth_axis_percent": 1.14, "mean_tensile_stress_in_plane_GPa": -2.6, "mean_bond_lengths_A": {"Al–P": 2.374, "In–P": 2.519}, "band_gap_eV": {"HSE06": 2.015, "HSE06 with spin–orbit coupling": 2.003}, "HSE06_valleys_above_conduction_edge_eV": {"X": [0.2, 0.2, 0.0], "Δ": [0.3, 0.3, 0.1], "Γ": [0.14], "L": [0.64, 0.63, 0.39, 0.36]}, "splitting_of_top_two_valence_bands_from_its_parents_under_this_strain_eV": 0.069, "small_cells_own_highest_level_above_the_valence_edge_eV": 0.011, "structure_before_relaxing": {"cell_A": [[7.99, 0.0, 0.0], [0.0, 11.3, 0.0], [0.0, 0.0, 8.225]], "symbols": ["In", "P", "In", "P", "Al", "P", "In", "P", "In", "P", "In", "P", "In", "P", "Al", "P", "In", "P", "In", "P", "In", "P", "In", "P", "In", "P", "Al", "P", "Al", "P", "Al", "P"], "positions_A": [[0.0, 0.0, 1.028], [0.0, 1.412, 3.084], [1.998, 2.825, 3.084], [1.998, 4.238, 1.028], [0.0, 0.0, 5.14], [0.0, 1.412, 7.197], [1.998, 2.825, 7.197], [1.998, 4.238, 5.14], [0.0, 5.65, 1.028], [0.0, 7.062, 3.084], [1.998, 8.475, 3.084], [1.998, 9.888, 1.028], [0.0, 5.65, 5.14], [0.0, 7.062, 7.197], [1.998, 8.475, 7.197], [1.998, 9.888, 5.14], [3.995, 0.0, 1.028], [3.995, 1.412, 3.084], [5.993, 2.825, 3.084], [5.993, 4.238, 1.028], [3.995, 0.0, 5.14], [3.995, 1.412, 7.197], [5.993, 2.825, 7.197], [5.993, 4.238, 5.14], [3.995, 5.65, 1.028], [3.995, 7.062, 3.084], [5.993, 8.475, 3.084], [5.993, 9.888, 1.028], [3.995, 5.65, 5.14], [3.995, 7.062, 7.197], [5.993, 8.475, 7.197], [5.993, 9.888, 5.14]]}, "structure_after_relaxing": {"cell_A": [[7.99, 0.0, 0.0], [0.0, 11.3, 0.0], [0.0, 0.0, 8.229]], "symbols": ["In", "P", "In", "P", "Al", "P", "In", "P", "In", "P", "In", "P", "In", "P", "Al", "P", "In", "P", "In", "P", "In", "P", "In", "P", "In", "P", "Al", "P", "Al", "P", "Al", "P"], "positions_A": [[-0.023, -0.066, 1.012], [0.0, 1.275, 3.199], [1.988, 2.84, 3.123], [1.989, 4.252, 1.03], [-0.02, -0.07, 5.16], [-0.012, 1.305, 7.086], [1.987, 2.847, 7.163], [2.096, 4.369, 5.142], [-0.014, 5.748, 1.007], [-0.098, 7.144, 3.084], [2.006, 8.499, 3.122], [2.007, 9.751, 0.925], [-0.014, 5.747, 5.162], [0.0, 7.23, 7.198], [2.001, 8.485, 7.166], [1.899, 9.869, 5.251], [4.017, -0.071, 1.013], [3.992, 1.342, 3.087], [6.0, 2.833, 3.125], [6.002, 4.225, 1.025], [4.017, -0.073, 5.16], [4.002, 1.373, 7.201], [6.001, 2.845, 7.166], [5.893, 4.342, 5.153], [4.011, 5.756, 1.008], [4.095, 7.081, 3.196], [5.988, 8.485, 3.118], [5.981, 9.662, 1.03], [4.011, 5.746, 5.157], [3.997, 7.166, 7.083], [5.991, 8.486, 7.169], [6.092, 9.778, 5.144]]}}, "second_layer": {"material": "Ge", "cell": "four atoms", "unstrained_a_by_Vegards_law_A": 5.65, "mean_strain_in_plane_percent": 0.0, "strain_along_growth_axis_percent": -0.0, "mean_tensile_stress_in_plane_GPa": -0.1, "mean_bond_lengths_A": {"Ge–Ge": 2.447}, "band_gap_eV": {"HSE06": 0.812, "HSE06 with spin–orbit coupling": 0.716}, "HSE06_valleys_above_conduction_edge_eV": {"L": [-0.0, -0.0, 0.0, 0.0], "Γ": [0.09], "Δ": [0.24, 0.24, 0.24], "X": [0.44, 0.44, 0.44]}, "r2SCAN_splitting_of_top_two_valence_bands_eV": 0.0, "structure_before_relaxing": {"cell_A": [[3.995, 0.0, 0.0], [0.0, 5.65, 0.0], [0.0, 0.0, 3.995]], "symbols": ["Ge", "Ge", "Ge", "Ge"], "positions_A": [[0.0, 0.0, 0.999], [0.0, 1.412, 2.996], [1.998, 2.825, 2.996], [1.998, 4.238, 0.999]]}, "structure_after_relaxing": {"cell_A": [[3.995, 0.0, 0.0], [0.0, 5.65, 0.0], [0.0, 0.0, 3.995]], "symbols": ["Ge", "Ge", "Ge", "Ge"], "positions_A": [[0.0, 0.0, 0.999], [0.0, 1.412, 2.996], [1.998, 2.825, 2.996], [1.998, 4.238, 0.999]]}}, "superlattice_before_relaxing": {"cell_A": [[7.99, 0.0, 0.0], [0.0, 11.3, 0.0], [0.0, 0.0, 32.438]], "symbols": ["In", "P", "In", "P", "Al", "P", "In", "P", "In", "P", "In", "P", "In", "P", "Al", "P", "In", "P", "In", "P", "In", "P", "In", "P", "In", "P", "Al", "P", "Al", "P", "Al", "P", "In", "P", "In", "P", "Al", "P", "In", "P", "In", "P", "In", "P", "In", "P", "Al", "P", "In", "P", "In", "P", "In", "P", "In", "P", "In", "P", "Al", "P", "Al", "P", "Al", "P", "Ge", "Ge", "Ge", "Ge", "Ge", "Ge", "Ge", "Ge", "Ge", "Ge", "Ge", "Ge", "Ge", "Ge", "Ge", "Ge", "Ge", "Ge", "Ge", "Ge", "Ge", "Ge", "Ge", "Ge", "Ge", "Ge", "Ge", "Ge", "Ge", "Ge", "Ge", "Ge", "Ge", "Ge", "Ge", "Ge", "Ge", "Ge", "Ge", "Ge", "Ge", "Ge", "Ge", "Ge", "Ge", "Ge", "Ge", "Ge", "Ge", "Ge", "Ge", "Ge", "Ge", "Ge", "Ge", "Ge", "Ge", "Ge", "Ge", "Ge", "Ge", "Ge", "Ge", "Ge"], "positions_A": [[7.967, 11.234, 1.012], [0.0, 1.275, 3.199], [1.988, 2.84, 3.123], [1.989, 4.252, 1.03], [7.971, 11.23, 5.16], [7.978, 1.305, 7.086], [1.987, 2.847, 7.163], [2.096, 4.369, 5.142], [7.976, 5.748, 1.007], [7.892, 7.144, 3.084], [2.006, 8.499, 3.122], [2.007, 9.751, 0.925], [7.976, 5.747, 5.162], [0.0, 7.23, 7.198], [2.001, 8.485, 7.166], [1.899, 9.869, 5.251], [4.017, 11.229, 1.013], [3.992, 1.342, 3.087], [6.0, 2.833, 3.125], [6.002, 4.225, 1.025], [4.017, 11.227, 5.16], [4.002, 1.373, 7.201], [6.001, 2.845, 7.166], [5.893, 4.342, 5.153], [4.011, 5.756, 1.008], [4.095, 7.081, 3.196], [5.988, 8.485, 3.118], [5.981, 9.662, 1.03], [4.011, 5.746, 5.157], [3.997, 7.166, 7.083], [5.991, 8.486, 7.169], [6.092, 9.778, 5.144], [7.967, 11.234, 9.241], [0.0, 1.275, 11.427], [1.988, 2.84, 11.352], [1.989, 4.252, 9.259], [7.971, 11.23, 13.389], [7.978, 1.305, 15.315], [1.987, 2.847, 15.392], [2.096, 4.369, 13.371], [7.976, 5.748, 9.235], [7.892, 7.144, 11.313], [2.006, 8.499, 11.351], [2.007, 9.751, 9.153], [7.976, 5.747, 13.39], [0.0, 7.23, 15.427], [2.001, 8.485, 15.395], [1.899, 9.869, 13.479], [4.017, 11.229, 9.241], [3.992, 1.342, 11.315], [6.0, 2.833, 11.354], [6.002, 4.225, 9.254], [4.017, 11.227, 13.389], [4.002, 1.373, 15.429], [6.001, 2.845, 15.394], [5.893, 4.342, 13.382], [4.011, 5.756, 9.237], [4.095, 7.081, 11.425], [5.988, 8.485, 11.347], [5.981, 9.662, 9.258], [4.011, 5.746, 13.385], [3.997, 7.166, 15.312], [5.991, 8.486, 15.398], [6.092, 9.778, 13.373], [7.99, 0.0, 17.456], [7.99, 1.412, 19.454], [1.998, 2.825, 19.454], [1.998, 4.238, 17.456], [7.99, 0.0, 21.452], [7.99, 1.412, 23.449], [1.998, 2.825, 23.449], [1.998, 4.238, 21.452], [7.99, 0.0, 25.447], [7.99, 1.412, 27.444], [1.998, 2.825, 27.444], [1.998, 4.238, 25.447], [7.99, 0.0, 29.442], [7.99, 1.412, 31.439], [1.998, 2.825, 31.439], [1.998, 4.238, 29.442], [7.99, 5.65, 17.456], [7.99, 7.062, 19.454], [1.998, 8.475, 19.454], [1.998, 9.888, 17.456], [7.99, 5.65, 21.452], [7.99, 7.062, 23.449], [1.998, 8.475, 23.449], [1.998, 9.888, 21.452], [7.99, 5.65, 25.447], [7.99, 7.062, 27.444], [1.998, 8.475, 27.444], [1.998, 9.888, 25.447], [7.99, 5.65, 29.442], [7.99, 7.062, 31.439], [1.998, 8.475, 31.439], [1.998, 9.888, 29.442], [3.995, 0.0, 17.456], [3.995, 1.412, 19.454], [5.993, 2.825, 19.454], [5.993, 4.238, 17.456], [3.995, 0.0, 21.452], [3.995, 1.412, 23.449], [5.993, 2.825, 23.449], [5.993, 4.238, 21.452], [3.995, 0.0, 25.447], [3.995, 1.412, 27.444], [5.993, 2.825, 27.444], [5.993, 4.238, 25.447], [3.995, 0.0, 29.442], [3.995, 1.412, 31.439], [5.993, 2.825, 31.439], [5.993, 4.238, 29.442], [3.995, 5.65, 17.456], [3.995, 7.062, 19.454], [5.993, 8.475, 19.454], [5.993, 9.888, 17.456], [3.995, 5.65, 21.452], [3.995, 7.062, 23.449], [5.993, 8.475, 23.449], [5.993, 9.888, 21.452], [3.995, 5.65, 25.447], [3.995, 7.062, 27.444], [5.993, 8.475, 27.444], [5.993, 9.888, 25.447], [3.995, 5.65, 29.442], [3.995, 7.062, 31.439], [5.993, 8.475, 31.439], [5.993, 9.888, 29.442]]}, "superlattice_after_relaxing": {"cell_A": [[7.99, 0.0, 0.0], [0.0, 11.3, 0.0], [0.0, 0.0, 32.438]], "symbols": ["In", "P", "In", "P", "Al", "P", "In", "P", "In", "P", "In", "P", "In", "P", "Al", "P", "In", "P", "In", "P", "In", "P", "In", "P", "In", "P", "Al", "P", "Al", "P", "Al", "P", "In", "P", "In", "P", "Al", "P", "In", "P", "In", "P", "In", "P", "In", "P", "Al", "P", "In", "P", "In", "P", "In", "P", "In", "P", "In", "P", "Al", "P", "Al", "P", "Al", "P", "Ge", "Ge", "Ge", "Ge", "Ge", "Ge", "Ge", "Ge", "Ge", "Ge", "Ge", "Ge", "Ge", "Ge", "Ge", "Ge", "Ge", "Ge", "Ge", "Ge", "Ge", "Ge", "Ge", "Ge", "Ge", "Ge", "Ge", "Ge", "Ge", "Ge", "Ge", "Ge", "Ge", "Ge", "Ge", "Ge", "Ge", "Ge", "Ge", "Ge", "Ge", "Ge", "Ge", "Ge", "Ge", "Ge", "Ge", "Ge", "Ge", "Ge", "Ge", "Ge", "Ge", "Ge", "Ge", "Ge", "Ge", "Ge", "Ge", "Ge", "Ge", "Ge", "Ge", "Ge"], "positions_A": [[7.958, 11.23, 1.078], [0.002, 1.145, 3.314], [1.993, 2.68, 3.139], [1.996, 4.083, 1.016], [7.975, 11.068, 5.231], [7.981, 1.157, 7.138], [1.991, 2.698, 7.16], [2.099, 4.232, 5.144], [7.975, 5.604, 0.972], [7.894, 6.973, 3.084], [2.002, 8.346, 3.118], [1.999, 9.73, 0.981], [7.978, 5.609, 5.187], [0.002, 7.074, 7.237], [2.002, 8.329, 7.188], [1.898, 9.699, 5.267], [4.025, 11.22, 0.978], [3.992, 1.186, 3.148], [5.995, 2.673, 3.13], [5.995, 4.052, 0.989], [4.018, 11.058, 5.207], [4.005, 1.221, 7.237], [6.002, 2.699, 7.161], [5.893, 4.204, 5.149], [4.012, 5.618, 1.068], [4.096, 6.933, 3.253], [5.996, 8.325, 3.149], [5.986, 9.631, 1.125], [4.012, 5.607, 5.205], [3.999, 7.014, 7.132], [5.994, 8.33, 7.192], [6.099, 9.617, 5.174], [7.97, 11.088, 9.286], [0.004, 1.133, 11.467], [1.992, 2.693, 11.351], [1.993, 4.098, 9.259], [7.974, 11.075, 13.415], [7.983, 1.187, 15.331], [1.981, 2.768, 15.424], [2.098, 4.226, 13.356], [7.979, 5.591, 9.277], [7.894, 6.986, 11.363], [2.006, 8.344, 11.347], [2.009, 9.608, 9.165], [7.973, 5.595, 13.458], [-0.002, 7.094, 15.525], [2.005, 8.388, 15.42], [1.9, 9.711, 13.473], [4.019, 11.087, 9.289], [3.993, 1.188, 11.377], [5.999, 2.684, 11.361], [6.004, 4.069, 9.259], [4.02, 11.077, 13.464], [3.998, 1.26, 15.504], [6.008, 2.766, 15.468], [5.891, 4.184, 13.388], [4.014, 5.599, 9.276], [4.098, 6.935, 11.458], [5.993, 8.33, 11.331], [5.984, 9.519, 9.266], [4.014, 5.59, 13.411], [3.998, 7.025, 15.358], [5.988, 8.395, 15.367], [6.096, 9.628, 13.332], [7.991, 0.022, 17.388], [7.989, 1.553, 19.345], [1.995, 2.982, 19.439], [1.986, 4.386, 17.448], [7.988, 0.161, 21.38], [7.988, 1.56, 23.4], [1.996, 2.973, 23.45], [1.994, 4.373, 21.448], [7.988, 0.145, 25.403], [7.988, 1.558, 27.404], [1.996, 2.973, 27.446], [1.994, 4.391, 25.445], [7.99, 0.158, 29.411], [7.981, 1.511, 31.437], [1.995, 2.911, 31.421], [1.993, 4.391, 29.452], [7.992, 5.802, 17.495], [7.99, 7.243, 19.459], [1.997, 8.641, 19.451], [2.008, 9.912, 17.376], [7.988, 5.789, 21.423], [7.989, 7.214, 23.408], [1.996, 8.628, 23.429], [1.999, 10.052, 21.438], [7.988, 5.805, 25.404], [7.99, 7.216, 27.392], [1.996, 8.626, 27.44], [1.997, 10.034, 25.434], [7.99, 5.806, 29.373], [7.99, 7.178, 31.368], [1.998, 8.563, 31.392], [1.998, 10.052, 29.438], [3.994, 0.03, 17.482], [3.995, 1.564, 19.402], [5.994, 2.981, 19.448], [6.003, 4.396, 17.469], [3.995, 0.164, 21.413], [3.995, 1.565, 23.416], [5.992, 2.973, 23.451], [5.994, 4.373, 21.453], [3.994, 0.146, 25.404], [3.995, 1.563, 27.391], [5.992, 2.974, 27.44], [5.993, 4.391, 25.442], [3.993, 0.16, 29.381], [4.002, 1.524, 31.385], [5.993, 2.916, 31.385], [5.993, 4.403, 29.434], [3.993, 5.791, 17.408], [3.992, 7.23, 19.404], [5.99, 8.64, 19.427], [5.981, 9.915, 17.343], [3.994, 5.786, 21.392], [3.993, 7.209, 23.394], [5.991, 8.628, 23.429], [5.989, 10.048, 21.428], [3.994, 5.804, 25.404], [3.992, 7.212, 27.405], [5.991, 8.626, 27.465], [5.99, 10.03, 25.445], [3.991, 5.803, 29.402], [3.993, 7.166, 31.417], [5.99, 8.561, 31.449], [5.989, 10.053, 29.478]]}, "run_times": ["r²SCAN+rVV10 relaxation of a strained layer in VASP, 2 runs (4 to 32 atoms): 65 to 1,216 s each on 16 vCPUs (Intel Xeon).", "r²SCAN and HSE06 levels of a strained layer in VASP, 2 runs (4 to 32 atoms): 246 to 1,041 s each on 16 vCPUs (Intel Xeon).", "r²SCAN levels of a strained layer, without and with spin–orbit coupling, in VASP, 2 runs (4 to 32 atoms): 62 to 472 s each on 16 vCPUs (Intel Xeon).", "r²SCAN relaxation of the superlattice in VASP (128 atoms): 2,842 s on 60 vCPUs (AMD EPYC)."]}